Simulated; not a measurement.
{"material": "amorphous In₄₀Ga₂₆Sn₂₃Zn₁₁ oxide", "family": "amorphous oxide semiconductors", "design": {"base": "In", "second": "Zn", "second_percent": 11, "third": "Sn", "third_percent": 23, "fourth": "Ga", "fourth_percent": 26}, "nominal_atomic_percent": {"Ga": 10.16, "In": 15.62, "O": 60.94, "Sn": 8.98, "Zn": 4.3}, "method": "One cell of this glass, which learned potentials quenched from the melt and DFT then relaxed. One cell's values scatter about the glass's. Springs kept the hot anions from pairing. So fast a quench leaves more disorder than a real glass has, and the composition may really crystallise or unmix. VASP then calculated the cells in r²SCAN+rVV10 at one k-point, without spin. A cell counts as relaxed if no force is over 0.15 eV/Å. A learned potential proposes how the ions follow a strain or a field, and directions in which it slides are pinned. That can leave one cell's modulus a fifth too high. The moduli are Voigt's averages, an upper bound. Neighbours are counted within 1.32 times the cation's usual distance to its three nearest anions, and their means are over the cations. The mean bond length averages each kind of bond's median. The formation energy is from the elements' crystals and molecules, whose runs had their own cutoff and k-meshes, with no correction. The electrons' responses are plain r²SCAN's. ε∞ is from our DFT code, by perturbation theory on a 3×3×3 mesh, with the cells as VASP had relaxed them. The ions' part of κ is VASP's, with Born charges from a finite field at one k-point. The spectrum is VASP's, of independent electrons on a 3×3×3 mesh, with the empty bands raised by HSE06's shift. Tauc's line is fitted where α is 30,000 to 200,000 per cm, and no gap is given where it ends well below the cells' lowest transitions. The index is at 633 nm, from our DFT code's ε∞, with that spectrum's dispersion.", "check_against_measurements": {"summary": "Against measurements on dense films and bulk glasses of oxides and oxynitrides, this method's mean error, and its root-mean-square error in a change, were: density 1% low and 5% (45 cases); Young's modulus 18% low and 21% (29 cases); index 1% high and 3% (34 cases); dielectric constant κ 3% low and 37% (76 cases); Tauc gap 13% low and 23% (31 cases, and 1 with no value). Over amorphous materials of all sorts, they were 1% high and 2% for 50 bond lengths, and 1% high and 13% for 53 coordination numbers. No formation energy or thermal conductivity was compared. Those cases had ε∞ from VASP's finite field at one k-point, so the index and κ with our DFT code's ε∞ haven't been compared with measurements.", "properties": {"density": {"bar": "met", "least_change_taken_as_resolved": "12%"}, "Young's modulus": {"bar": "missed, with an error in a change of 21% (23% among films), against a bar of 11% and 64% for predicting no change", "least_change_taken_as_resolved": "26%"}, "refractive index": {"bar": "missed, with an error in a change of 4.1% among films, against a bar of 3.5% and 19% for predicting no change", "least_change_taken_as_resolved": "7%"}, "dielectric constant κ": {"bar": "missed, with an error in a change of 37% (45% among films), against a bar of 15% and 90% for predicting no change", "least_change_taken_as_resolved": "57%"}, "mean bond length": {"bar": "missed, with an error in a change of 2.7% among films, against a bar of 2% and 22% for predicting no change", "least_change_taken_as_resolved": "4%"}, "mean coordination number": {"bar": "missed, with an error in a change of 13% (15% among films), against a bar of 10% and 69% for predicting no change", "least_change_taken_as_resolved": "17%"}}}, "atoms_in_the_cell": {"Ga": 11, "In": 15, "O": 61, "Sn": 9, "Zn": 4}, "density_g_per_cm3": 6.143, "youngs_modulus_gpa": 111.193, "mean_coordination": 5.179, "mean_bond_length_angstrom": 2.047, "formation_energy_ev_per_atom": -1.812, "static_dielectric_constant": 13.043, "refractive_index": 2.062, "bulk_modulus_gpa": 100.856, "shear_modulus_gpa": 42.239, "electronic_dielectric_constant": 4.061, "hse06_gap_between_levels_at_gamma_ev": 2.529, "failures": [], "structure_from_the_learned_potential": {"cubic_cell_side_angstrom": 10.927, "positions_angstrom": {"Ga": [[3.131, 1.953, 6.093], [5.297, 3.171, 8.876], [4.723, 0.29, 0.807], [6.191, 5.128, 2.573], [0.098, 10.908, 2.324], [9.705, 7.538, 10.004], [6.815, 1.616, 6.246], [10.806, 8.559, 5.034], [6.246, 8.528, 9.587], [4.925, 10.064, 6.804], [3.086, 9.259, 9.677]], "In": [[2.466, 1.788, 9.785], [1.535, 10.525, 6.962], [0.287, 3.119, 0.656], [8.322, 6.067, 4.813], [8.117, 8.734, 7.288], [7.475, 5.246, 8.737], [5.462, 7.593, 4.536], [3.283, 10.088, 3.645], [10.166, 1.849, 6.357], [1.906, 2.113, 3.356], [0.216, 4.904, 5.001], [8.088, 10.178, 4.482], [7.199, 0.928, 8.943], [6.932, 2.7, 0.769], [2.831, 7.274, 6.965]], "O": [[1.452, 9.854, 9.002], [4.492, 9.769, 1.933], [1.226, 4.041, 9.809], [4.957, 1.978, 1.597], [0.167, 6.671, 9.23], [7.023, 3.39, 2.798], [4.322, 9.157, 5.191], [9.169, 3.617, 1.172], [1.734, 5.641, 6.212], [2.435, 8.121, 2.828], [1.47, 8.721, 5.944], [9.472, 9.038, 8.977], [0.609, 1.357, 10.492], [6.424, 10.823, 5.7], [7.051, 3.12, 9.645], [7.385, 8.078, 5.266], [7.497, 8.684, 0.048], [10.802, 3.806, 6.814], [10.751, 1.846, 2.563], [3.729, 1.354, 4.262], [7.651, 5.169, 6.644], [4.301, 6.301, 5.727], [7.685, 9.556, 2.585], [3.837, 8.824, 7.937], [10.267, 10.178, 0.798], [1.289, 1.392, 5.47], [8.599, 5.982, 10.301], [5.586, 1.724, 7.777], [8.835, 0.575, 10.097], [7.936, 6.184, 2.44], [3.22, 5.81, 0.751], [1.896, 0.159, 2.506], [9.498, 9.551, 5.944], [7.059, 7.332, 8.435], [8.287, 1.658, 7.299], [2.687, 5.916, 8.638], [5.467, 4.803, 8.113], [0.441, 5.246, 1.111], [10.05, 7.555, 0.955], [2.291, 2.808, 1.301], [4.042, 3.082, 10.147], [6.336, 5.615, 4.395], [2.43, 2.551, 7.826], [3.493, 0.303, 6.865], [6.392, 0.386, 10.897], [9.392, 4.284, 4.1], [10.252, 6.825, 4.797], [6.308, 2.962, 5.206], [10.825, 0.539, 7.775], [5.846, 4.638, 0.784], [1.648, 4.103, 3.811], [3.561, 0.069, 10.315], [4.41, 4.338, 3.057], [6.43, 9.875, 8.202], [8.09, 1.242, 1.868], [4.654, 8.337, 10.457], [10.685, 9.401, 3.383], [2.128, 8.095, 0.076], [5.399, 7.144, 2.423], [3.85, 3.669, 5.939], [8.883, 1.286, 4.668]], "Sn": [[10.619, 10.696, 9.629], [1.616, 6.053, 10.421], [3.781, 7.794, 1.335], [9.404, 5.631, 1.201], [8.877, 2.614, 3.126], [3.946, 3.913, 1.095], [1.57, 4.368, 7.83], [8.156, 10.479, 0.819], [5.661, 4.663, 6.109]], "Zn": [[5.232, 2.486, 3.587], [0.682, 8.202, 1.915], [3.191, 4.937, 4.575], [7.168, 7.872, 1.791]]}}, "structure_relaxed_by_dft": {"cubic_cell_side_angstrom": 10.903, "positions_angstrom": {"Ga": [[3.148, 1.95, 6.08], [5.269, 3.149, 8.829], [4.709, 0.263, 0.836], [6.169, 5.119, 2.564], [0.1, 10.899, 2.29], [9.597, 7.544, 10.005], [6.864, 1.602, 6.188], [10.797, 8.557, 5.01], [6.221, 8.481, 9.551], [4.933, 10.06, 6.805], [3.079, 9.219, 9.658]], "In": [[2.466, 1.743, 9.73], [1.515, 10.515, 6.938], [0.288, 3.11, 0.64], [8.307, 6.052, 4.807], [8.106, 8.736, 7.258], [7.466, 5.208, 8.717], [5.469, 7.593, 4.519], [3.241, 10.043, 3.68], [10.154, 1.868, 6.346], [1.91, 2.116, 3.35], [0.221, 4.914, 4.99], [8.107, 10.14, 4.445], [7.186, 0.927, 8.923], [6.91, 2.681, 0.765], [2.844, 7.28, 6.938]], "O": [[1.446, 9.812, 8.965], [4.465, 9.722, 1.969], [1.189, 4.052, 9.777], [4.942, 1.964, 1.603], [0.127, 6.707, 9.229], [7.01, 3.384, 2.786], [4.322, 9.136, 5.2], [9.143, 3.592, 1.154], [1.736, 5.663, 6.192], [2.402, 8.084, 2.847], [1.51, 8.732, 5.88], [9.44, 9.045, 8.943], [0.63, 1.329, 10.499], [6.443, 10.777, 5.678], [7.027, 3.101, 9.616], [7.399, 8.063, 5.249], [7.512, 8.633, 0.023], [10.79, 3.82, 6.802], [10.729, 1.852, 2.563], [3.724, 1.337, 4.265], [7.654, 5.121, 6.63], [4.306, 6.305, 5.717], [7.637, 9.517, 2.565], [3.868, 8.79, 7.94], [10.257, 10.119, 0.777], [1.278, 1.393, 5.448], [8.564, 5.936, 10.299], [5.586, 1.706, 7.722], [8.822, 0.587, 10.086], [7.911, 6.162, 2.447], [3.2, 5.797, 0.738], [1.899, 0.151, 2.508], [9.511, 9.566, 5.944], [7.092, 7.301, 8.413], [8.295, 1.673, 7.303], [2.672, 5.937, 8.631], [5.451, 4.804, 8.098], [0.443, 5.236, 1.122], [9.989, 7.533, 0.982], [2.28, 2.802, 1.306], [4.023, 3.051, 10.12], [6.326, 5.607, 4.394], [2.436, 2.566, 7.803], [3.479, 0.304, 6.885], [6.376, 0.355, 10.877], [9.383, 4.288, 4.073], [10.231, 6.824, 4.788], [6.289, 2.956, 5.188], [10.833, 0.602, 7.792], [5.828, 4.628, 0.761], [1.642, 4.104, 3.8], [3.556, 0.047, 10.304], [4.396, 4.326, 3.042], [6.42, 9.851, 8.189], [8.07, 1.216, 1.885], [4.646, 8.3, 10.463], [10.611, 9.411, 3.367], [2.1, 8.09, 0.099], [5.377, 7.106, 2.416], [3.837, 3.681, 5.927], [8.828, 1.305, 4.676]], "Sn": [[10.6, 10.669, 9.606], [1.579, 6.061, 10.398], [3.752, 7.762, 1.352], [9.383, 5.604, 1.22], [8.858, 2.61, 3.116], [3.926, 3.909, 1.078], [1.58, 4.381, 7.807], [8.139, 10.442, 0.813], [5.65, 4.654, 6.094]], "Zn": [[5.225, 2.469, 3.581], [0.662, 8.205, 1.89], [3.185, 4.96, 4.55], [7.146, 7.833, 1.767]]}}, "run_times": ["r²SCAN response to a field in our DFT code, 4 runs (100 to 102 atoms): 26 to 31 s each on one H100."]}